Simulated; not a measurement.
{"formula": "Ti2Cu2Al", "space_group": "P4_2/mnm", "property": "relaxed structure and formation energy", "method": {"name": "r²SCAN", "program": "dft", "known_error": "On alloys and other crystals with few anions or none in our tests, it missed measured formation enthalpies by 0.05 eV per atom and volumes by 1.5% on average. Its competing phases and elements may have used any of our builds. Put on one zero, their energies agreed within 0.13 meV per atom in nine of ten, but about one magnetic run in fifty ended in another state."}, "notes": ["A learned potential took the relaxation's first steps, and DFT finished it. No distortion of lower symmetry was looked for, except any that an order of spins or orbitals brings, so the crystal may be unstable against one.", "The hull is built from a list of measured and predicted phases of these elements, in the same method. Most of those were relaxed by a learned potential and then loosely by DFT, which in a few left the potential's cell as it was.", "In our tests the cohesive energies of 22 transition metals missed by 0.4 eV per atom on average, and a compound carries its elements' errors in proportion.", "The states at the Fermi level are averaged over about 0.1 eV.", "A label such as Ti1 counts that element's sites, in the structure's order.", "The formation energy is relative to ω-Ti (lower in r²SCAN than its usual form), fcc Cu and fcc Al.", "Our list of phases has no other structure of this formula, so none was compared.", "r²SCAN can give a metal moments that are too large, or that the real one lacks, and can choose the wrong order."], "values": {"formation_energy_eV_per_atom": -0.267, "energy_above_hull_meV_per_atom": 31, "cohesive_energy_eV_per_atom": 4.42, "band_gap_eV": 0.0, "states_at_fermi_level_per_eV_per_atom": 0.31, "unenhanced_sommerfeld_coefficient_mJ_per_K2_per_mol_of_atoms": 0.74, "density_g_per_cm3": 5.72, "volume_Å3_per_atom": 14.5, "magnetic_order": "ferromagnetic", "kind_of_order_is_decided_in_this_method": true, "net_moment_μB_per_formula_unit": 0.91, "dimensions_of_bonding": 3, "is_polar": false, "nearest_neighbours_Å": {"Cu–Cu": 2.44, "Ti–Cu": 2.51, "Cu–Al": 2.67}, "neighbours": {"Ti1": "6 Cu (2 at 2.51 and 4 at 2.66 Å), 5 Ti (1 at 2.79, 2 at 3.22 and 2 at 3.23 Å) and 4 Al at 3.03 Å", "Ti2": "6 Cu (2 at 2.55 and 4 at 2.57 Å), 4 Al at 2.91 Å and 4 Ti (2 at 3.22 and 2 at 3.23 Å)", "Cu": "2 Cu at 2.44 and 2.58 Å, 6 Ti at 2.51 to 2.66 Å and 2 Al at 2.67 Å", "Al": "4 Cu at 2.67 Å, 8 Ti (4 at 2.91 and 4 at 3.03 Å) and 2 Al at 3.20 Å"}, "lowest_mixture_of_other_formulas": [{"formula": "TiCuAl", "space_group": "Cmcm", "share_of_atoms": 0.6, "formation_energy_eV_per_atom": -0.401, "structure_is_from": "our own calculations"}, {"formula": "TiCu", "space_group": "P4/nmm", "share_of_atoms": 0.4, "formation_energy_eV_per_atom": -0.143, "structure_is_from": "the Materials Project"}], "energy_above_that_mixture_meV_per_atom": 31}, "structure": {"cell": {"a": 6.735, "c": 6.393}, "sites": [["Ti", "4f", 0.1465, 0.1465, 0], ["Ti", "4g", 0.3047, 0.6953, 0], ["Cu", "8j", 0.3722, 0.3722, 0.2016], ["Al", "4d", 0, 0.5, 0.25]], "relaxed_in": "r²SCAN", "before_relaxation": {"source": "a guess, made by putting other elements into a known structure and scaling its cell", "space_group": "P4_2/mnm", "cell": {"a": 6.823, "c": 6.399}, "sites": [["Ti", "4f", 0.1501, 0.1501, 0], ["Ti", "4g", 0.3071, 0.6929, 0], ["Cu", "8j", 0.3767, 0.3767, 0.2015], ["Al", "4d", 0, 0.5, 0.25]]}}, "run_times": {"relaxation_and_ground_state": ["The learned potential PET-MAD, first guess at the structure, which DFT may not use (20 atoms): 13 s on 4 vCPUs (AMD EPYC).", "r²SCAN single point, 2 runs (20 atoms): 18 s (150 k-points, light settings) and 31 s (36 k-points, spin-polarised) on 4 vCPUs (Intel Xeon).", "r²SCAN single point, 20 runs (spin-polarised): from 11 s (20 atoms, 150 k-points, light settings) to 2.5 min (40 atoms, 90 k-points, light settings) on 16 vCPUs, summing to 16 min.", "r²SCAN relaxation, 2 runs (20 atoms, 128 k-points, spin-polarised, 5 steps): 16 to 59 s each on 16 vCPUs.", "r²SCAN single point (40 atoms, 72 k-points, spin-polarised, light settings): 2.6 min on 16 vCPUs (Intel Xeon).", "r²SCAN single point with band energies (20 atoms, 320 k-points, bands at 98 k-points, spin-polarised): 77 s on 16 vCPUs (Intel Xeon).", "Together these used 5.7 vCPU-hours."]}}